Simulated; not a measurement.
{"kind": "the pinning of a ferroelectric domain wall by a point defect", "material": "ZnO", "phase": "wurtzite (P6₃mc), whose non-polar parent has flat hexagonal layers. That phase is assumed, and needn't be the stable one, nor switch in practice", "condition": "on its own relaxed lattice", "wall": "180° wall on (21-30), an IDB* with a kink every 2½ cells, whose step moves those kinks", "defect": "Mg in place of Zn paired with Mg in place of Zn, neutral", "site": "at (0.333, 0.667, 0) and (−0.333, 0.333, −0.5) of the non-polar parent's cell", "method": "Plane-wave PAW DFT at 0 K, with no applied field and no zero-point energy, in our DFT code, whose builds are named with the runs below. The main method is r²SCAN+rVV10, on whose forces the structures were relaxed. The periodic cell has 216 sites and two walls, and is 29 Å long. Its vectors are held at the clean cell's, midway through a step. The defect repeats every 8.5 Å along the wall, one to 89 Å², and every energy is for that area. One wall was put at 8 places, 1.1 Å apart. At each, the defect began on its own site, wherever the switching had carried that, and its diffusion wasn't searched. Deep in a domain the defect lies 9.0 Å or more from either wall. Each time DFT relaxed it, the learned potential PET-MAD then relaxed 11 shaken copies, and DFT tried the lowest other forms that it found, and those from the wall's other places, if any. A wall's stated distance leaves out any slide or lean of under a fifth of a step. At its lowest place, the host's moves and any empty site count from a clean cell whose wall lies only about there, which can shift them by 0.1 Å or more. A climbing elastic band joins each place to the next. It began on the clean wall's path, and on another too where PET-MAD found a lower one from other orders of the moving rows. The values in r²SCAN, PBEsol, LDA and HSE06 are single points on the main method's structures, stretched to each one's own lattice, which tend to agree better than separate relaxations would. Our DFT code's energies are on a shifted 2×2×1 k-mesh, at a cutoff of 540 eV (510 in HSE06). Its search for lower electronic states was on for each of those points, which were closed shells, without spin.", "numerical_checks": "For 55 cases in AlN, GaN and ZnO, a cell of 1.5 or 2 times the area, with longer columns, changed 54 bindings by 0.012 eV on average (7% of their mean size, and 0.15 eV at most, though some under 0.04 eV rose by half or more), and one by 0.22 eV, or 46% (GaN's N vacancy with a charge of +3, which took another form in the wider cell). But the barrier through the defect, less the clean wall's, fell in 46 of the 47 that have one, on average by about 100% of its mean size, and in nine enough to change its sign. For three defects in PbTiO₃, at 2.25 times the area, those two changes were 27% and 87%. For six at HfO₂'s Pbca wall, at twice the area, they were 7% and 104%, and for a charged vacancy the second changed sign. At another of HfO₂'s (010) walls three bindings fell by 8 to 38%, most for a charged vacancy that had held the wall partway through a step. So barriers, and such bindings, hold only for the cell that is named. Other walls of fluorites, and the niobates, hadn't been compared so. In 16 cases VASP's bindings on the same structures differed by 4% on average. Three times as many shaken copies changed none of 15 defects in AlN, HfO₂ and PbTiO₃ by over 1 meV, but shakes can miss a lower form altogether. Only fluorites can have had such starts, and the method says if they did. ", "series": ["The 180° wall on (21-30), an IDB* with a kink every 2½ cells, whose step moves those kinks, in ZnO, on its own relaxed lattice, with a defect at (0.333, 0.667, 0) and (−0.333, 0.333, −0.5) of the non-polar parent's cell, in a supercell of 216 sites, changing the defect"], "lab_check": "No measured barrier or binding energy was found, nor any directly measured wall energy, so those are unchecked. The main method met five of six marks on walls' structure and gap, which were set beforehand. At GaN's (10-10) wall one domain's Ga layers lie 7.5 pm along c from the other's N layers, against a measured 8 ± 1 (7% less), and the wall expands by 4.7 pm, against 0 ± 4, which is the miss (1.7% of the planes' spacing; Labat et al., doi:10.1021/acsnano.5b03857). That plane is lower than (11-20), as is seen. The gap there is unchanged within 0.4%, where luminescence suggests a fall of 0.55% (arXiv:1607.04036). That met its mark only barely, so small changes of a gap shouldn't be trusted. In GaN with 31% Sc, the steps between facing columns are 2% larger for the metals, and 15% smaller for N, than those imaged in a film that its authors modelled at that share (arXiv:2312.08645).", "frame": "The wall lies in the xy plane, with the domain A above it and B below, and a step moves it upwards, so that B grows. From the non-polar parent, A's cations are shifted against its anions towards +x, and B's towards −x, and at a 90° wall both towards +z as well. A row is a line of atoms along x.", "meanings": "The binding energy is how far the lowest of the wall's places lies below the defect deep in the domain that it prefers. It's about zero or negative for a defect that repels the wall. The highest climb is the largest rise from any place to a later one as the wall passes, where steps beyond those calculated are taken to have the clean barrier.", "binding_energy_eV": {"r²SCAN+rVV10": 0.027, "r²SCAN": 0.024, "PBEsol": 0.022, "LDA": 0.027, "HSE06": 0.021}, "energy_deep_in_B_less_that_deep_in_A_eV": {"r²SCAN+rVV10": 0.0, "r²SCAN": 0.0, "PBEsol": 0.0, "LDA": 0.0, "HSE06": -0.001}, "clean_wall's_barrier_eV": {"r²SCAN+rVV10": 0.491, "r²SCAN": 0.486, "PBEsol": 0.482, "LDA": 0.524, "HSE06": 0.486}, "highest_climb_to_pass_the_defect_upwards_and_downwards_eV": {"r²SCAN+rVV10": [0.518, 0.519], "r²SCAN": [0.511, 0.511], "PBEsol": [0.504, 0.504], "LDA": [0.552, 0.551], "HSE06": [0.506, 0.507]}, "agreement": "The methods agree on the sign of the defect's binding energy to the wall, and span 22% of the largest value. The methods agree on the sign of the highest climb to pass the defect, in the harder direction, less the clean wall's barrier, and span 25% of the largest value.", "as_the_wall_passes": {"states": ["defect deep in A", "wall 3.7 Å below the pair's middle", "top of band 1", "wall 2.6 Å below the pair's middle", "top of band 2", "wall 1.6 Å below the pair's middle", "top of band 3", "wall 0.5 Å below the pair's middle", "top of band 4", "wall 0.5 Å above the pair's middle", "top of band 5", "wall 1.6 Å above the pair's middle", "top of band 6", "wall 2.6 Å above the pair's middle", "top of band 7", "wall 3.7 Å above the pair's middle", "defect deep in B"], "energies_eV": {"r²SCAN+rVV10": [0.0, -0.015, 0.47, -0.021, 0.453, -0.027, 0.478, -0.019, 0.469, -0.019, 0.478, -0.027, 0.454, -0.021, 0.47, -0.015, 0.0], "r²SCAN": [0.0, -0.014, 0.467, -0.019, 0.451, -0.024, 0.476, -0.016, 0.467, -0.016, 0.476, -0.024, 0.451, -0.019, 0.467, -0.013, 0.0], "PBEsol": [0.0, -0.011, 0.467, -0.015, 0.45, -0.022, 0.464, -0.017, 0.459, -0.017, 0.464, -0.021, 0.451, -0.015, 0.467, -0.01, 0.0], "LDA": [0.0, -0.011, 0.509, -0.015, 0.493, -0.027, 0.494, -0.027, 0.491, -0.027, 0.494, -0.025, 0.493, -0.014, 0.51, -0.01, 0.0], "HSE06": [0.0, -0.012, 0.468, -0.016, 0.456, -0.021, 0.473, -0.018, 0.464, -0.018, 0.473, -0.02, 0.456, -0.016, 0.468, -0.012, -0.001]}}, "in_r²SCAN+rVV10": {"clean_wall_energy_mJ_per_m2": 209, "single_domain": {"lattice_Å": {"a": 3.226, "c": 5.195}, "change_of_polarisation_as_the_wall_passes_by_Berry_phases_µC_per_cm2": 170.3}, "deep_in_A": {"Mg in place of Zn": {"distances_to_the_nearest_counter_ions_Å": [1.96, 1.96, 1.96, 1.96, 3.2], "Bader_charge": 1.74}, "the second Mg in place of Zn": {"distances_to_the_nearest_counter_ions_Å": [1.95, 1.95, 1.96, 1.96, 3.19], "Bader_charge": 1.74}, "from_the_first_part_to_the_second_Å": [-2.6, -0.61, -1.77], "furthest_move_of_a_host_atom": "O, by 0.03 Å"}, "deep_in_B": {"Mg in place of Zn": {"distances_to_the_nearest_counter_ions_Å": [1.95, 1.95, 1.96, 1.96, 3.19], "Bader_charge": 1.74}, "the second Mg in place of Zn": {"distances_to_the_nearest_counter_ions_Å": [1.96, 1.96, 1.96, 1.96, 3.2], "Bader_charge": 1.74}, "from_the_first_part_to_the_second_Å": [-2.61, -0.61, -1.77], "furthest_move_of_a_host_atom": "O, by 0.03 Å"}, "at_the_lowest_of_the_wall's_places": {"Mg in place of Zn": {"distances_to_the_nearest_counter_ions_Å": [1.94, 1.95, 1.96, 1.96, 3.2], "Bader_charge": 1.74}, "the second Mg in place of Zn": {"distances_to_the_nearest_counter_ions_Å": [1.93, 1.95, 1.95, 1.99, 3.13], "Bader_charge": 1.74}, "from_the_first_part_to_the_second_Å": [-2.64, -0.64, -1.75], "furthest_move_of_a_host_atom": "O, by 0.04 Å"}}, "from_the_last_filled_level_to_the_first_empty_one_on_the_k-mesh_deep_in_A_deep_in_B_and_at_the_lowest_place_eV": {"r²SCAN+rVV10": [2.13, 2.13, 2.12], "HSE06": [3.37, 3.37, 3.37], "with_the_walls_and_no_defect": {"r²SCAN+rVV10": 2.1, "HSE06": 3.34}}, "structure_in_r²SCAN+rVV10": {"about": "The atoms within 3.9 Å of the first-named part of the defect at the lowest of the wall's places, in Å from it.", "atoms": ["Mg 0.000 0.000 0.000", "O -0.645 -0.621 -1.725", "O -0.618 1.818 0.368", "O -0.614 -1.211 1.413", "O 1.961 -0.004 0.006", "Zn 2.593 -0.638 -1.724", "Zn -2.593 1.829 0.369", "Zn 2.602 1.819 0.359", "Zn -0.037 -2.416 -2.095", "Zn -2.588 -1.224 1.427", "O -3.201 -0.005 0.006", "Zn 2.606 -1.220 1.415", "Zn -0.037 3.062 -1.008", "Zn 0.001 -3.042 1.074", "Mg -2.638 -0.637 -1.752", "Zn 0.004 2.440 2.127", "Zn 0.002 -0.618 3.180", "Zn -0.658 0.628 -3.247", "O -0.625 -3.649 -0.696", "O -0.079 2.436 -2.875", "O 1.992 3.046 -1.028", "O 1.975 -3.047 1.061", "O 1.977 2.433 2.123", "O 1.995 -2.438 -2.101", "O -0.620 1.215 3.533", "O 1.977 -0.613 3.176"]}, "run_times": ["r²SCAN+rVV10 relaxation of the unit cell in our DFT code, with starts or steps proposed by the learned potential PET-MAD, and its Berry phases (4 atoms): 22 s on 8 vCPUs (AMD EPYC).", "r²SCAN+rVV10 relaxations and elastic bands of a clean wall in our DFT code, with starts or steps proposed by the learned potential PET-MAD (108 atoms): 1,025 s on 8 vCPUs (AMD EPYC).", "r²SCAN+rVV10 single points in our DFT code, with a search for lower electronic states (108 atoms): 145 s on 8 vCPUs (AMD EPYC).", "r²SCAN+rVV10 relaxations and elastic bands of the clean wall in the defect's cell, in our DFT code, with starts or steps proposed by the learned potential PET-MAD (216 atoms): 2,469 s on 32 vCPUs (AMD EPYC).", "r²SCAN+rVV10 relaxations of the defect with the wall at one place, in our DFT code, with starts or steps proposed by the learned potential PET-MAD, 10 runs (216 atoms): 167 to 776 s each on 16 vCPUs (AMD EPYC, Intel Xeon).", "r²SCAN+rVV10 relaxations in our DFT code, where the defect's forms at the wall's places differed, from each other's: 9 s on 16 vCPUs (Intel Xeon).", "r²SCAN+rVV10 elastic bands of one step of the wall, in our DFT code, with starts or steps proposed by the learned potential PET-MAD, 7 runs (216 atoms): 1,172 to 2,470 s each on 16 vCPUs (AMD EPYC, Intel Xeon).", "r²SCAN+rVV10 single points in our DFT code, with a search for lower electronic states, 2 runs (216 atoms): 410 to 1,978 s each on 16 vCPUs (AMD EPYC, Intel Xeon).", "r²SCAN relaxation of the unit cell in our DFT code, with starts or steps proposed by the learned potential PET-MAD, and its Berry phases (4 atoms): 23 s on 8 vCPUs (AMD EPYC).", "r²SCAN single points in our DFT code, with a search for lower electronic states, 2 runs (216 atoms): 437 to 1,309 s each on 16 vCPUs (AMD EPYC, Intel Xeon).", "PBEsol relaxation of the unit cell in our DFT code, with starts or steps proposed by the learned potential PET-MAD, and its Berry phases (4 atoms): 19 s on 8 vCPUs (AMD EPYC).", "PBEsol single points in our DFT code, with a search for lower electronic states, 2 runs (216 atoms): 432 to 826 s each on 16 vCPUs (AMD EPYC, Intel Xeon).", "LDA relaxation of the unit cell in our DFT code, with starts or steps proposed by the learned potential PET-MAD, and its Berry phases (4 atoms): 22 s on 8 vCPUs (AMD EPYC).", "LDA single points in our DFT code, with a search for lower electronic states, 2 runs (216 atoms): 385 to 646 s each on 16 vCPUs (AMD EPYC).", "HSE06 relaxation of the unit cell in our DFT code, with starts or steps proposed by the learned potential PET-MAD (4 atoms): 25 s on 8 vCPUs (AMD EPYC).", "HSE06 single points in our DFT code, with a search for lower electronic states (216 atoms): 5,694 s on 32 vCPUs (AMD EPYC).", "HSE06 single points in our DFT code, with a search for lower electronic states (216 atoms): 421 s on one H100."]}